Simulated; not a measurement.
{"formula": "AgAu2", "space_group": "Immm", "property": "dilute substitutional solute", "of": {"solute": "Mn"}, "method": {"name": "r²SCAN supercell, relaxed in a fixed cell and corrected for its strain", "program": "dft", "known_error": "In pure non-magnetic metals, plain r²SCAN missed 22 measured heats of solution by 0.13 eV on average and up to 0.5, 32 changes of volume by 0.6 Å³ and up to 3.8, with transition metals' the worst, and 18 bindings with a vacancy by 0.07 eV and up to 0.2, and all three heats at saturation were 0.3 to 0.7 eV too high; no compound was checked."}, "notes": ["One atom of Mn took the place of one of Ag or Au in a supercell of 48 atoms that repeats every 10.1 Å, and the atoms were relaxed in the fixed cell. Each of two unlike sites was calculated.", "The values leave out spin–orbit coupling."], "values": {"replaces": "Ag", "heat_of_solution_from_its_element_eV": -0.62, "chemical_potential_of_the_replaced_atom_for_that_heat_from_its_element_eV": -0.12, "heat_of_solution_at_saturation_eV": 0.21, "change_of_volume_Å3_per_solute_atom": -1.5, "solute_moment_μB": 4.4}, "structure": {"cell": {"a": 2.885, "b": 4.16, "c": 8.716}, "sites": [["Ag", "2a", 0, 0, 0], ["Au", "4i", 0, 0, 0.3339]], "relaxed_in": "r²SCAN", "starting_structure": "a calculated one from the Alexandria database"}, "ground_state": {"method": "r²SCAN", "program": "dft", "energy_above_hull_meV_per_atom": 4, "magnetic_order": "none"}, "notes_on_the_results": {"notes": ["Its heat of solution on Ag is −0.62 eV, counted from antiferromagnetic δ-Mn (space group Im-3m, lower in r²SCAN than its usual form), so dissolving it gives off heat. That is for the growth of the host that favours the solute most, with a chemical potential, counted from the element at 0 K, of −0.12 eV for Ag, in equilibrium with solid AgAu₃ from the Materials Project and solid Ag₂Au₃ from OQMD. The heat would be −0.41 eV on Au, in the growth that favours each. At saturation the heat on Ag is 0.21 eV, with chemical potentials, counted from the elements at 0 K, of −0.83 eV for Mn and −0.12 eV for Ag, in equilibrium with solid AgAu₃ from the Materials Project, solid Ag₂Au₃ from OQMD and solid MnAu₄ from the Materials Project. That heat depends on how stable solid Ag₂Au₃ really is, for which only a predicted structure was used. The higher the heat at saturation, the less dissolves.", "With the Mn on Ag, relaxing moves the nearest atoms: 2 Ag by 0.01 Å outwards; 10 Au by 0.04 Å inwards. The Mn stays on the site, and as nearest neighbours has 10 Au at 2.88 Å and 2 Ag at 2.90 Å. By the cell's stress and the host's bulk modulus, each atom of Mn would shrink the crystal by 1.5 Å³, or 9% of a mean atom's volume. The Mn has a moment of 4.37 μB. A real solute's may fluctuate or be screened, which this calculation can't show, and its size and heat depend on it. The cell has a net moment of 4.58 μB, along the solute's.", "On Au the Mn would change the volume by −1.5 Å³, has a moment of 4.37 μB, and has 7 Au at 2.84 Å and 5 Ag at 2.89 to 2.95 Å.", "No site between the atoms was calculated. Each cell was relaxed again after the Mn had been pushed 0.3 Å off its place, so that no symmetry could hold it. That gained no more than 0.02 eV. A lower form may still have been missed. Zero-point motion and the entropy of vibrations are left out."]}, "run_times": {"this_property": ["Choice of a supercell: 4 s on 16 vCPUs (AMD EPYC).", "r²SCAN single point, 3 runs (3 atoms, 3,072 k-points): 46 s to 2.1 min each on 4 vCPUs, summing to 4.1 min.", "r²SCAN single point, 4 runs (48 atoms, spin-polarised): from 62 s (3×3×3 k-mesh) to 8.7 min (192 k-points) on 16 vCPUs (Intel Xeon), summing to 14 min.", "r²SCAN relaxation in a fixed cell, 8 runs (48 atoms, 3×3×3 k-mesh): from 12 s (3 steps) to 8.1 min (spin-polarised, 5 steps) on 16 vCPUs, summing to 23 min.", "Together these used 10 vCPU-hours.", "Its runs, timed or not, include those on the perfect crystal, but not any shared ones behind its elements' energies and its competing phases."]}}